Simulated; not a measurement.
{"formula": "ZrRhGe", "space_group": "P-62m", "property": "plasma frequency and Fermi velocity", "method": {"name": "r²SCAN", "program": "The DFT code and BoltzTraP2 26.3.1", "known_error": "In our tests on 28 metals, its plasma frequencies missed the measured ones by 13% in the median and were mostly too high, most of all in the magnets Fe and FeSn, at 1.7 and 2.6 times the measured."}, "notes": ["BoltzTraP2 interpolated the bands from 126 irreducible k-points. The sums over the Fermi surface are at 300 K, without spin–orbit coupling. The plasma frequency is Drude's, unscreened. All electrons are taken to have one mean free path λ, which isn't calculated. Correlations that make electrons heavier are left out."], "caution": "The crystal's structure or ground state is in some doubt; see the notes after the results.", "structure": {"cell": {"a": 6.603, "c": 3.965}, "sites": [["Zr", "3f", 0.4252, 0, 0], ["Rh", "3g", 0.7543, 0, 0.5], ["Ge", "1a", 0, 0, 0], ["Ge", "2d", "1/3", "2/3", 0.5]], "relaxed_in": "r²SCAN", "starting_structure": "a calculated one from the Open Quantum Materials Database"}, "values": {"plasma_frequency_eV": 2.73, "rms_fermi_velocity_1e5_m_per_s": 2.63, "resistivity_times_mean_free_path_1e-16_ohm_m2": 18.7, "lowest_plasma_frequency_eV": 2.35, "highest_plasma_frequency_eV": 3.37, "resistivity_times_mean_free_path_along_best_axis_1e-16_ohm_m2": 13.6, "resistivity_times_mean_free_path_along_worst_axis_1e-16_ohm_m2": 23.0}, "ground_state": {"method": "r²SCAN", "program": "dft", "energy_above_hull_meV_per_atom": 18, "magnetic_order": "none"}, "notes_on_the_results": {"notes": ["The plasma frequency is 2.35 eV in the ab plane and 3.37 along c, with a root mean square of 2.73. On their own k-mesh, these sums have 0.69 states per eV and atom at the Fermi level.", "The resistivity times λ is 23.0 × 10⁻¹⁶ Ω m² in the ab plane and 13.6 along c, with a harmonic mean of 18.7.", "The remaining notes are on the crystal's structure and ground state.", "The crystal lies 18 meV per atom above another structure of this formula, one from the Materials Project in space group Pnma."]}, "run_times": {"this_property": ["r²SCAN single point with band energies, 2 runs (9 atoms, 360 k-points): 18 s (bands at 126 k-points) and 23 s (bands at 56 k-points) on 4 vCPUs.", "r²SCAN single point with band energies (9 atoms, 360 k-points, bands at 320 k-points): 20 s on 16 vCPUs (Intel Xeon).", "BoltzTraP2, band interpolation and Boltzmann transport, 2 runs (9 atoms, 6 bands): 4 s (56 irreducible k-points) and 4 s (126 irreducible k-points) on 4 vCPUs (Intel Xeon).", "Together these used 8.6 vCPU-minutes."]}}